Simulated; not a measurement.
{"property": "adsorption energy", "adsorbate": "SiMe3(NHSiMe3)", "adsorbate_name": "hexamethyldisilazane", "adsorbate_formula": "C6H19NSi2", "surface": "bare Cu(100)", "series": ["Adsorption of trimethylsilyl compounds, Me3SiX, on bare Cu(100), changing the group X"], "definition": "The energy of the slab with one adsorbate, less those of the relaxed clean slab and the free adsorbate, so that a negative one means binding. It has no zero-point, thermal or spin–orbit term.", "method": "Plane-wave PAW DFT, with a dipole correction and Gaussian smearing of 0.2 eV, extrapolated to none. r²SCAN+rVV10 relaxed the slabs at a cutoff of 570 eV with a shifted 2×2 mesh, and their energies are single points with a shifted 4×4 mesh. rev-vdW-DF2 and vdW-DF2 each relaxed the lowest structure and its references again, with no search of its own (so a looser form may be lower in it) and with the slab scaled to its own lattice, at 510 eV (570 for vdW-DF2). The free adsorbate is in a box, at Γ with 0.01 eV of smearing, relaxed from a conformer that the learned potential OrbMol chose. The DFT code's cutoffs are the middle of a smooth edge, and its single points have its search for lower electronic states. The slab's runs have no spin.", "slab": "The slab was cut from the bulk crystal, with 4 atomic layers. The lowest 2 are held at the bulk's places. Its cell has 64 Cu, and one adsorbate on one side, which is 0.99 per nm².", "search": "The learned potential PET-MAD with D3 and another learned potential proposed poses from 240 starts and 48 further moves. DFT took a few steps in 10 trials, and went on to relax 4. The search was for the whole molecule, and didn't look for its reactions, whose products may lie much lower. Starts were put in contact, so a barrier may lie between the gas and a structure here.", "known_errors": "Against 16 measured energies of NH₃ and small organic molecules on Cu, Ag, Au and Pt, r²SCAN+rVV10 failed our check. It missed them by 0.22 eV on average (31% of their mean), always binding too strongly, and changes between like cases by 0.22 eV (42%). The other methods' errors in the energies were 11% in rev-vdW-DF2, 34% in vdW-DF2 and 55% in RPBE (4 cases). None of those adsorbates had Si. Against the RPA on its own structures, on Cu, Ru, Mo and TiN, r²SCAN+rVV10 bound molecules more strongly by 0.42 eV on average (44%, in 38 cases), and atoms and radicals by 0.45 eV (12%, in 17). rev-vdW-DF2 did so by 21% and 13%. In 70 random cases, two searches that were at least as thorough as this one differed by over 0.05 eV in five (by up to 1.2 eV, or about 50%), and in a sixth only one of them found a minimum with the molecule whole. So a lower structure is missed in a few per cent or more. In 25 cases, 1.3 to 2 times the area moved the energy by 0.02 eV on average (1%), and 0.19 at most. On ten metallic faces two more held layers moved CO's and O's energies by 0.06 eV on average (2%), and by 0.13 at most.", "adsorption_energy_eV": {"r²SCAN+rVV10": -0.87, "rev-vdW-DF2": -0.67, "vdW-DF2": -0.61}, "agreement": "The 3 functionals agree on the sign. They span 0.26 eV, or 30% of r²SCAN+rVV10's value.", "log10_of_the_desorption_rate_per_s": {"about": "Only an estimate, which takes the binding energy for the barrier. Its prefactor of 1e16 per second is assumed, and could be off by two or three powers of ten. Each 0.1 eV of error in the energy is about another, and r²SCAN+rVV10 mostly binds too strongly, so the true rate is probably higher, and may lie outside the range. A reaction may come first.", "150 °C": {"r²SCAN+rVV10": 6, "range_over_the_functionals": [6, 9]}, "300 °C": {"r²SCAN+rVV10": 8, "range_over_the_functionals": [8, 11]}}, "in_r²SCAN+rVV10": {"geometry": {"about": "A bond here is a distance within 0.4 Å of the sum of two covalent radii, or 0.3 Å with H, and a partial one within about 0.7 Å.", "binding": "Its H is near enough to the surface's Cu for a long or partial bond.", "bonds_to_the_surface": {"adsorbate H (which had bonds to 1 C) to surface Cu": {"ang": [2.19], "bond_index_ICOBI": [0.03]}}, "height_of_its_lowest_C_over_the_outermost_Cu_ang": 3.15, "its_most_changed_bonds_free_and_adsorbed_ang": {"C–H": [[1.093, 1.104], [1.092, 1.103], [1.092, 1.1], [1.093, 1.1]]}, "largest_move_in_the_slab_but_for_H_ang": {"Cu": 0.02}, "shortest_distance_to_its_periodic_images_ang": 2.96}, "parts_of_the_energy_eV": {"straining_the_slab": 0.0, "straining_the_adsorbate": 0.05, "between_its_periodic_images_without_the_slab": -0.04, "joining_the_two_in_those_shapes": -0.88}, "rVV10's_term_within_the_whole_eV": -0.6, "bader_charges_e": {"net_on_the_adsorbate's_atoms": -0.06, "at_its_closest_bonds_before_and_after": {"adsorbate H (which had bonds to 1 C)": [0.0, -0.03], "surface Cu": [-0.02, 0.02]}}, "dipole_of_the_free_adsorbate_debye": 0.47, "work_function_clean_and_covered_eV": [4.66, 4.14], "d_band_centre_of_the_clean_site_from_the_fermi_level_eV": {"Cu": -2.5}, "structure": {"about": "In Å, from the slab's nearest atom, with z along the outward normal.", "cell_ang": [[10.07, 0.0, 0.0], [0.0, 10.07, 0.0], [0.0, 0.0, 29.0]], "adsorbate": ["Si -1.61 3.47 3.99", "C -1.76 3.66 5.85", "H -1.02 4.36 6.23", "H -2.75 4.04 6.10", "H -1.64 2.71 6.38", "C -1.98 5.11 3.19", "H -1.35 5.92 3.56", "H -3.03 5.41 3.32", "H -1.80 5.05 2.10", "C -2.86 2.19 3.43", "H -2.69 1.22 3.91", "H -2.78 2.02 2.35", "H -3.89 2.50 3.64", "C 2.78 2.16 3.49", "Si 1.03 1.71 3.99", "C 0.94 1.42 5.84", "C 0.55 0.11 3.15", "N 0.00 3.02 3.52", "H 2.82 2.41 2.42", "H 3.47 1.32 3.64", "H 3.15 3.02 4.04", "H 1.12 2.34 6.40", "H -0.04 1.03 6.13", "H 1.69 0.69 6.13", "H 1.14 -0.75 3.48", "H 0.72 0.21 2.06", "H -0.51 -0.13 3.29", "H 0.38 3.60 2.78"], "nearest_atoms_of_the_slab": ["Cu 0.00 0.00 0.00", "Cu -2.52 5.04 -0.01", "Cu -2.52 2.52 -0.01", "Cu 2.52 2.52 -0.01", "Cu 2.53 0.00 -0.02", "Cu 0.01 5.04 -0.02", "Cu 0.00 2.53 0.00", "Cu -2.52 0.00 -0.01", "Cu 5.04 2.52 -0.01", "Cu -2.52 7.56 -0.01", "Cu 0.00 -2.52 -0.01", "Cu 2.52 5.04 -0.01", "Cu -5.03 0.00 -0.01", "Cu -5.04 5.04 -0.01", "Cu 2.52 -2.52 -0.01"]}}, "as_the_other_functionals_relaxed_it": {"rev-vdW-DF2": {"lattice_longer_by_percent": 1.3, "binding": "No atom of it is within bonding distance of the surface, and it has no ordinary hydrogen bond.", "distance_from_its_H_to_Cu_ang": 2.38}, "vdW-DF2": {"lattice_longer_by_percent": 5.4, "binding": "No atom of it is within bonding distance of the surface, and it has no ordinary hydrogen bond.", "distance_from_its_H_to_Cu_ang": 2.55}}, "orbital_levels_from_the_vacuum_eV": {"about": "An empty level within 1.2 eV of the vacuum is left out.", "r²SCAN+rVV10": {"free_adsorbate": {"highest_filled": -5.75}}}, "runs_below": "They are those on the slab with its adsorbate, and any that ran out of memory. The references' had like inputs, and are left out with their warnings. The first steps were stopped after six on purpose, which the DFT code can call a failure.", "run_times": ["run in the DFT code that needed more memory: 43 s on 8 vCPUs (AMD EPYC).", "relaxations with a learned potential, and not DFT (92 atoms): 23 s on one shared H100.", "search for poses with the learned potential PET-MAD-S 1.6.0 and D3 (92 atoms): 776 s on 16 vCPUs (Intel Xeon).", "r²SCAN+rVV10 first steps from several poses in the DFT code, 3 runs (92 atoms): 868 to 1,469 s each on 8 vCPUs (AMD EPYC, Intel Xeon).", "r²SCAN+rVV10 relaxation, 4 runs (92 atoms): 140 to 401 s each on 8 vCPUs (AMD EPYC, Intel Xeon).", "r²SCAN+rVV10 single point, 2 runs (92 atoms): 219 to 435 s each on 16 vCPUs (AMD EPYC).", "rev-vdW-DF2 relaxation (92 atoms): 526 s on 8 vCPUs (Intel Xeon).", "rev-vdW-DF2 single point (92 atoms): 194 s on 16 vCPUs (Intel Xeon).", "vdW-DF2 relaxation (92 atoms): 609 s on 8 vCPUs (AMD EPYC).", "vdW-DF2 single point (92 atoms): 126 s on 16 vCPUs (AMD EPYC)."]}